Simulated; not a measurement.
{"series": "A molecule parts over two of the surface's atoms (the etchant: HF; the proton's relay: none; the atoms to which its halves are drawn: a cation and NH)", "what_changes": "the surface and its site", "about": "These values are gathered from the members' own records, and the series may have further members that aren't given here. A pair of members is compared in the methods that have both. The methods disagree on it if two put it in opposite orders, each by more than any stated margin, and it's otherwise too close to tell if one is within that margin. Signs are counted likewise. A percentage is null where the mean size is within the margin. Agreement between methods doesn't show that they're right.", "quantities": [{"quantity": "the barrier from the lowest earlier minimum on the surface to the saddle, in eV", "methods_and_checks": [{"for": ["AlN(10-10), with one OH on each top Al and one H on each top N; Al and NH"], "about": "Plane-wave PAW DFT on slabs in the DFT code, with no zero-point terms. A learned potential proposed the structures, r²SCAN+rVV10 converged them, and any other method is a single point on those. This sort of step hasn't been checked against measurements. Where 17 saddles from the same search were set against experiments, mostly for small molecules on silicon and metals, r²SCAN+rVV10's energy from the gas was off by 0.38 eV on average (70% of their mean size), and too low in 16. RPBE has no dispersion term, so can put a state that dispersion binds, as it does a large adsorbed molecule, far too high. The methods' agreement is therefore also counted without it."}, {"for": ["TiN(111), with a full layer of NH in the places of the next N; Ti and NH"], "about": "Plane-wave PAW DFT on slabs in the DFT code, with no zero-point terms. A learned potential proposed the structures, r²SCAN+rVV10 converged them, and any other method is a single point on those. This sort of step hasn't been checked against measurements. Where 17 saddles from the same search were set against experiments, mostly for small molecules on silicon and metals, r²SCAN+rVV10's energy from the gas was off by 0.38 eV on average (70% of their mean size), and too low in 16. In a related check of 14 measured bonds of H, O, Cl and I atoms to metals, r²SCAN+rVV10 overbound by a mean 12% (28% in the four with a halogen), where RPBE erred by 5%. RPBE has no dispersion term, so can put a state that dispersion binds, as it does a large adsorbed molecule, far too high. The methods' agreement is therefore also counted without it."}], "members": [{"member": "AlN(10-10), with one OH on each top Al and one H on each top N; Al and NH", "r²SCAN+rVV10": 1.81, "HSE06-D3(BJ)": 1.95, "rev-vdW-DF2": 1.81, "RPBE": 2.08, "ωB97M-V": 1.9}, {"member": "TiN(111), with a full layer of NH in the places of the next N; Ti and NH", "note": "Its own record lists a doubt. Its path also pulls a cation from its site. ", "r²SCAN+rVV10": 0.79, "rev-vdW-DF2": 0.76, "RPBE": 0.89}], "agreement": {"margin": 0.03, "all methods but RPBE": {"on_each_member's_sign": {"agree": 2, "disagree": 0}, "on_each_pair's_order": {"agree": 1, "disagree": 0}}, "all methods": {"on_each_member's_sign": {"agree": 2, "disagree": 0}, "on_each_pair's_order": {"agree": 1, "disagree": 0}}, "rev-vdW-DF2 against r²SCAN+rVV10": {"on_each_member's_sign": {"agree": 2, "disagree": 0}, "on_each_pair's_order": {"agree": 1, "disagree": 0}, "mean_difference": -0.015, "mean_absolute_difference_as_percent_of_the_mean_size": 1.2, "mean_absolute_difference_in_changes_between_members_as_percent_of_their_mean_size": 2.9}, "RPBE against r²SCAN+rVV10": {"on_each_member's_sign": {"agree": 2, "disagree": 0}, "on_each_pair's_order": {"agree": 1, "disagree": 0}, "mean_difference": 0.185, "mean_absolute_difference_as_percent_of_the_mean_size": 14.2, "mean_absolute_difference_in_changes_between_members_as_percent_of_their_mean_size": 16.7}}}, {"quantity": "the largest rise on the whole way from the reactants to the products, any desorption included, in eV", "methods_and_checks": [{"for": ["AlN(10-10), with one OH on each top Al and one H on each top N; Al and NH"], "about": "Plane-wave PAW DFT on slabs in the DFT code, with no zero-point terms. A learned potential proposed the structures, r²SCAN+rVV10 converged them, and any other method is a single point on those. This sort of step hasn't been checked against measurements. Where 17 saddles from the same search were set against experiments, mostly for small molecules on silicon and metals, r²SCAN+rVV10's energy from the gas was off by 0.38 eV on average (70% of their mean size), and too low in 16. RPBE has no dispersion term, so can put a state that dispersion binds, as it does a large adsorbed molecule, far too high. The methods' agreement is therefore also counted without it."}, {"for": ["TiN(111), with a full layer of NH in the places of the next N; Ti and NH"], "about": "Plane-wave PAW DFT on slabs in the DFT code, with no zero-point terms. A learned potential proposed the structures, r²SCAN+rVV10 converged them, and any other method is a single point on those. This sort of step hasn't been checked against measurements. Where 17 saddles from the same search were set against experiments, mostly for small molecules on silicon and metals, r²SCAN+rVV10's energy from the gas was off by 0.38 eV on average (70% of their mean size), and too low in 16. In a related check of 14 measured bonds of H, O, Cl and I atoms to metals, r²SCAN+rVV10 overbound by a mean 12% (28% in the four with a halogen), where RPBE erred by 5%. RPBE has no dispersion term, so can put a state that dispersion binds, as it does a large adsorbed molecule, far too high. The methods' agreement is therefore also counted without it."}], "members": [{"member": "AlN(10-10), with one OH on each top Al and one H on each top N; Al and NH", "r²SCAN+rVV10": 1.81, "HSE06-D3(BJ)": 1.95, "rev-vdW-DF2": 1.81, "RPBE": 2.08, "ωB97M-V": 1.9}, {"member": "TiN(111), with a full layer of NH in the places of the next N; Ti and NH", "note": "Its own record lists a doubt. Its path also pulls a cation from its site. ", "r²SCAN+rVV10": 0.79, "rev-vdW-DF2": 0.76, "RPBE": 0.89}], "agreement": {"margin": 0.03, "all methods but RPBE": {"on_each_member's_sign": {"agree": 2, "disagree": 0}, "on_each_pair's_order": {"agree": 1, "disagree": 0}}, "all methods": {"on_each_member's_sign": {"agree": 2, "disagree": 0}, "on_each_pair's_order": {"agree": 1, "disagree": 0}}, "rev-vdW-DF2 against r²SCAN+rVV10": {"on_each_member's_sign": {"agree": 2, "disagree": 0}, "on_each_pair's_order": {"agree": 1, "disagree": 0}, "mean_difference": -0.015, "mean_absolute_difference_as_percent_of_the_mean_size": 1.2, "mean_absolute_difference_in_changes_between_members_as_percent_of_their_mean_size": 2.9}, "RPBE against r²SCAN+rVV10": {"on_each_member's_sign": {"agree": 2, "disagree": 0}, "on_each_pair's_order": {"agree": 1, "disagree": 0}, "mean_difference": 0.185, "mean_absolute_difference_as_percent_of_the_mean_size": 14.2, "mean_absolute_difference_in_changes_between_members_as_percent_of_their_mean_size": 16.7}}}, {"quantity": "the saddle's energy from the gas, in eV", "methods_and_checks": [{"for": ["AlN(10-10), with one OH on each top Al and one H on each top N; Al and NH"], "about": "Plane-wave PAW DFT on slabs in the DFT code, with no zero-point terms. A learned potential proposed the structures, r²SCAN+rVV10 converged them, and any other method is a single point on those. This sort of step hasn't been checked against measurements. Where 17 saddles from the same search were set against experiments, mostly for small molecules on silicon and metals, r²SCAN+rVV10's energy from the gas was off by 0.38 eV on average (70% of their mean size), and too low in 16. RPBE has no dispersion term, so can put a state that dispersion binds, as it does a large adsorbed molecule, far too high. The methods' agreement is therefore also counted without it."}, {"for": ["TiN(111), with a full layer of NH in the places of the next N; Ti and NH"], "about": "Plane-wave PAW DFT on slabs in the DFT code, with no zero-point terms. A learned potential proposed the structures, r²SCAN+rVV10 converged them, and any other method is a single point on those. This sort of step hasn't been checked against measurements. Where 17 saddles from the same search were set against experiments, mostly for small molecules on silicon and metals, r²SCAN+rVV10's energy from the gas was off by 0.38 eV on average (70% of their mean size), and too low in 16. In a related check of 14 measured bonds of H, O, Cl and I atoms to metals, r²SCAN+rVV10 overbound by a mean 12% (28% in the four with a halogen), where RPBE erred by 5%. RPBE has no dispersion term, so can put a state that dispersion binds, as it does a large adsorbed molecule, far too high. The methods' agreement is therefore also counted without it."}], "members": [{"member": "AlN(10-10), with one OH on each top Al and one H on each top N; Al and NH", "r²SCAN+rVV10": 1.02, "HSE06-D3(BJ)": 1.22, "rev-vdW-DF2": 1.09, "RPBE": 1.67, "ωB97M-V": 1.22}, {"member": "TiN(111), with a full layer of NH in the places of the next N; Ti and NH", "note": "Its own record lists a doubt. Its path also pulls a cation from its site. ", "r²SCAN+rVV10": 0.29, "rev-vdW-DF2": 0.34, "RPBE": 0.74}], "agreement": {"margin": 0.03, "all methods but RPBE": {"on_each_member's_sign": {"agree": 2, "disagree": 0}, "on_each_pair's_order": {"agree": 1, "disagree": 0}}, "all methods": {"on_each_member's_sign": {"agree": 2, "disagree": 0}, "on_each_pair's_order": {"agree": 1, "disagree": 0}}, "rev-vdW-DF2 against r²SCAN+rVV10": {"on_each_member's_sign": {"agree": 2, "disagree": 0}, "on_each_pair's_order": {"agree": 1, "disagree": 0}, "mean_difference": 0.06, "mean_absolute_difference_as_percent_of_the_mean_size": 9.2, "mean_absolute_difference_in_changes_between_members_as_percent_of_their_mean_size": 2.7}, "RPBE against r²SCAN+rVV10": {"on_each_member's_sign": {"agree": 2, "disagree": 0}, "on_each_pair's_order": {"agree": 1, "disagree": 0}, "mean_difference": 0.55, "mean_absolute_difference_as_percent_of_the_mean_size": 84.0, "mean_absolute_difference_in_changes_between_members_as_percent_of_their_mean_size": 27.4}}}, {"quantity": "the adsorption energy, in eV", "methods_and_checks": [{"for": ["AlN(10-10), with one OH on each top Al and one H on each top N; Al and NH"], "about": "Plane-wave PAW DFT on slabs in the DFT code, with no zero-point terms. A learned potential proposed the structures, r²SCAN+rVV10 converged them, and any other method is a single point on those. This sort of step hasn't been checked against measurements. Where 17 saddles from the same search were set against experiments, mostly for small molecules on silicon and metals, r²SCAN+rVV10's energy from the gas was off by 0.38 eV on average (70% of their mean size), and too low in 16. RPBE has no dispersion term, so can put a state that dispersion binds, as it does a large adsorbed molecule, far too high. The methods' agreement is therefore also counted without it."}, {"for": ["TiN(111), with a full layer of NH in the places of the next N; Ti and NH"], "about": "Plane-wave PAW DFT on slabs in the DFT code, with no zero-point terms. A learned potential proposed the structures, r²SCAN+rVV10 converged them, and any other method is a single point on those. This sort of step hasn't been checked against measurements. Where 17 saddles from the same search were set against experiments, mostly for small molecules on silicon and metals, r²SCAN+rVV10's energy from the gas was off by 0.38 eV on average (70% of their mean size), and too low in 16. In a related check of 14 measured bonds of H, O, Cl and I atoms to metals, r²SCAN+rVV10 overbound by a mean 12% (28% in the four with a halogen), where RPBE erred by 5%. RPBE has no dispersion term, so can put a state that dispersion binds, as it does a large adsorbed molecule, far too high. The methods' agreement is therefore also counted without it."}], "members": [{"member": "AlN(10-10), with one OH on each top Al and one H on each top N; Al and NH", "r²SCAN+rVV10": -0.79, "HSE06-D3(BJ)": -0.72, "rev-vdW-DF2": -0.72, "RPBE": -0.41, "ωB97M-V": -0.68}, {"member": "TiN(111), with a full layer of NH in the places of the next N; Ti and NH", "note": "Its own record lists a doubt. Its path also pulls a cation from its site.", "r²SCAN+rVV10": -0.5, "rev-vdW-DF2": -0.42, "RPBE": -0.15}], "agreement": {"margin": 0.03, "all methods but RPBE": {"on_each_member's_sign": {"agree": 2, "disagree": 0}, "on_each_pair's_order": {"agree": 1, "disagree": 0}}, "all methods": {"on_each_member's_sign": {"agree": 2, "disagree": 0}, "on_each_pair's_order": {"agree": 1, "disagree": 0}}, "rev-vdW-DF2 against r²SCAN+rVV10": {"on_each_member's_sign": {"agree": 2, "disagree": 0}, "on_each_pair's_order": {"agree": 1, "disagree": 0}, "mean_difference": 0.075, "mean_absolute_difference_as_percent_of_the_mean_size": 11.6, "mean_absolute_difference_in_changes_between_members_as_percent_of_their_mean_size": 3.4}, "RPBE against r²SCAN+rVV10": {"on_each_member's_sign": {"agree": 2, "disagree": 0}, "on_each_pair's_order": {"agree": 1, "disagree": 0}, "mean_difference": 0.365, "mean_absolute_difference_as_percent_of_the_mean_size": 56.6, "mean_absolute_difference_in_changes_between_members_as_percent_of_their_mean_size": 10.3}}}, {"quantity": "the reaction energy, in eV", "methods_and_checks": [{"for": ["AlN(10-10), with one OH on each top Al and one H on each top N; Al and NH"], "about": "Plane-wave PAW DFT on slabs in the DFT code, with no zero-point terms. A learned potential proposed the structures, r²SCAN+rVV10 converged them, and any other method is a single point on those. This sort of step hasn't been checked against measurements. Where 17 saddles from the same search were set against experiments, mostly for small molecules on silicon and metals, r²SCAN+rVV10's energy from the gas was off by 0.38 eV on average (70% of their mean size), and too low in 16. RPBE has no dispersion term, so can put a state that dispersion binds, as it does a large adsorbed molecule, far too high. The methods' agreement is therefore also counted without it."}, {"for": ["TiN(111), with a full layer of NH in the places of the next N; Ti and NH"], "about": "Plane-wave PAW DFT on slabs in the DFT code, with no zero-point terms. A learned potential proposed the structures, r²SCAN+rVV10 converged them, and any other method is a single point on those. This sort of step hasn't been checked against measurements. Where 17 saddles from the same search were set against experiments, mostly for small molecules on silicon and metals, r²SCAN+rVV10's energy from the gas was off by 0.38 eV on average (70% of their mean size), and too low in 16. In a related check of 14 measured bonds of H, O, Cl and I atoms to metals, r²SCAN+rVV10 overbound by a mean 12% (28% in the four with a halogen), where RPBE erred by 5%. RPBE has no dispersion term, so can put a state that dispersion binds, as it does a large adsorbed molecule, far too high. The methods' agreement is therefore also counted without it."}], "members": [{"member": "AlN(10-10), with one OH on each top Al and one H on each top N; Al and NH", "note": "Its path ends as F (on 1 Al) + *NH–H. It's to the lowest product found, which is at another bond or site than the path. The path's own is +0.82 eV in r²SCAN+rVV10. The lowest product also has Al87–N94 and Al87–O97 formed, and Al87–N93 parted, which its energy includes. The lowest product found is F (on 2 Al) + *NH–H. ", "r²SCAN+rVV10": 0.68, "HSE06-D3(BJ)": 0.9, "rev-vdW-DF2": 0.77, "RPBE": 1.28, "ωB97M-V": 0.82}, {"member": "TiN(111), with a full layer of NH in the places of the next N; Ti and NH", "note": "Its own record lists a doubt. Its path also pulls a cation from its site. Its path ends as F (on 1 Ti) + *NH–H. ", "r²SCAN+rVV10": -0.45, "rev-vdW-DF2": -0.29, "RPBE": -0.36}], "agreement": {"margin": 0.03, "all methods but RPBE": {"on_each_member's_sign": {"agree": 2, "disagree": 0}, "on_each_pair's_order": {"agree": 1, "disagree": 0}}, "all methods": {"on_each_member's_sign": {"agree": 2, "disagree": 0}, "on_each_pair's_order": {"agree": 1, "disagree": 0}}, "rev-vdW-DF2 against r²SCAN+rVV10": {"on_each_member's_sign": {"agree": 2, "disagree": 0}, "on_each_pair's_order": {"agree": 1, "disagree": 0}, "mean_difference": 0.125, "mean_absolute_difference_as_percent_of_the_mean_size": 22.1, "mean_absolute_difference_in_changes_between_members_as_percent_of_their_mean_size": 6.2}, "RPBE against r²SCAN+rVV10": {"on_each_member's_sign": {"agree": 2, "disagree": 0}, "on_each_pair's_order": {"agree": 1, "disagree": 0}, "mean_difference": 0.345, "mean_absolute_difference_as_percent_of_the_mean_size": 61.1, "mean_absolute_difference_in_changes_between_members_as_percent_of_their_mean_size": 45.1}}}]}